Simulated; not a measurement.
{"formula": "La11Au4Al9", "space_group": "Cmmm", "property": "Mössbauer parameters", "of": {"nucleus": "197Au"}, "method": {"name": "r²SCAN", "program": "dft", "known_error": "Those of linear gold(I) were 11 to 38% too small, and those of square-planar gold(III) up to 1.9 mm/s off, most of all where the measured one is near zero."}, "notes": ["Spin–orbit coupling is left out, which can move the gradients at and beside Au. In our tests it moved some heavy elements' by next to nothing, and Bi's in Bi₂Se₃ by over half.", "The line was fitted to shifts from −1.47 to +2.45 mm/s, so one outside that range may be further off."], "values": {"sites": {"Au": {"isomer_shift_mm_per_s": null, "quadrupole_splitting_mm_per_s": 4.13, "Vzz_1e21_V_per_m2": 38.1, "asymmetry": 0.36, "Vzz_axis": "along c"}}}, "structure": {"cell": {"a": 14.685, "b": 22.237, "c": 3.909}, "sites": [["La", "2a", 0, 0, 0], ["La", "4g", 0.3026, 0, 0], ["La", "4i", 0, 0.1629, 0], ["La", "4i", 0, 0.3702, 0], ["La", "8p", 0.2306, 0.1794, 0], ["Au", "8q", 0.1581, 0.3974, 0.5], ["Al", "2c", 0.5, 0, 0.5], ["Al", "8q", 0.0978, 0.269, 0.5], ["Al", "8q", 0.1484, 0.0704, 0.5]], "relaxed_in": "r²SCAN", "starting_structure": "a guess, made by putting other elements into a known structure and scaling its cell"}, "ground_state": {"method": "r²SCAN", "program": "dft", "energy_above_hull_meV_per_atom": 69, "magnetic_order": "none"}, "notes_on_the_results": {"notes": ["The parameters are for atoms at rest. Velocities are for the γ ray of 77.3 keV. The splitting has the sign of eQVzz, for the ground level's tabulated quadrupole moment Q of +547 mb (Stone, IAEA, INDC(NDS)-0833, 2021).", "At Au the isomer shift comes out as +7.00 mm/s.", "By Löwdin's projections in the DFT code, Au's d orbitals hold 9.51 electrons, and dxy + dx²−y² − (dxz + dyz)/2 − dz² is +0.01, with z along the axis of Vzz. These counts move charge from anions to cations, so they compare only between sites with like neighbours, and to about 0.03 electron. A positive imbalance makes Vzz more positive, but uneven p orbitals, which aren't counted, often outweigh it.", "The isomer shift is against a source in Pt, from the density at the nucleus by a straight line that is fitted to the measured shifts of 12 sites. It misses those by nearly a fifth of their range, so the shift isn't given as a value."]}, "run_times": {"this_property": ["r²SCAN single point with electric field gradients (24 atoms, 288 k-points): 2.5 min on 4 vCPUs (Intel Xeon).", "r²SCAN single point with electric field gradients on a coarser k-mesh as a check (24 atoms, 168 k-points): 3.2 min on 4 vCPUs (Intel Xeon).", "r²SCAN single point (24 atoms, 168 k-points): 28 s on 16 vCPUs (AMD EPYC).", "Together these used 30 vCPU-minutes."]}}